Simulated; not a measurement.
{"layers_of": "CH2CHCH2", "formula": "C3H5", "series": "Only the coverage changes.", "face": "MnP-type RhSi(011)", "about": "Part of a network of reactions for the thermal atomic layer deposition of RhSi on itself. The slab was cut from the crystal at rev-vdW-DF2's lattice (a = 5.570, b = 3.107, c = 6.393 Å), and is 7.0 Å thick, with its lowest 50% of atoms held and Si outermost. In rev-vdW-DF2 it had the lowest surface energy of 38 endings of 9 low-index faces that aren't polar, each in its smallest cell, at chemical potentials midway between those of the film's equilibria with its two neighbouring solids. In rev-vdW-DF2's tests of this slab with Cl, CO and an adatom, a finer k-mesh than the energies' moved an energy of adsorption by up to 0.02 eV (1.2%), and more held layers by 0.05 eV (3.8%), where the percentages are of those energies' mean size. The film is taken to be this form of the crystal, though it may grow in another, or be amorphous.", "method": "Plane-wave PAW DFT in our DFT code. rev-vdW-DF2 made the structures and vibrations, from starts that learned potentials proposed, and r²SCAN+rVV10, optB88-vdW and RPBE are single points on those structures. optB88-vdW is close kin to rev-vdW-DF2, so their agreement shows little. RPBE has no dispersion, so it binds large fragments too weakly, to the slab and to each other. A star marks what is adsorbed. Energies are electronic, with no zero-point energy unless they say so. PET-MAD ran with D3 dispersion. The slab is Rh48Si48, with its lowest 48 atoms held, in a cell of 1.58 nm² by 25 Å, with a dipole correction. Its k-mesh is 2×2 shifted for structures and 2×2 shifted for energies, which are extrapolated from a Gaussian smearing of 0.2 eV. Each energy had a search for lower electronic states. rev-vdW-DF2's also tested for a magnet, and the other methods have spin only where it found one. Each layer is the lowest that was found with every copy whole and touching the slab, and with no atom of the slab over about 1.8 Å from its site. It has to repeat with the cell, so an order that doesn't fit is missed. Copies may not come within bonding distance, of about 1.25 single bonds, except by metal, Si or B atoms, or as bare P. Nothing here tests a layer against breaking up, or against a compound of the film.", "known_errors": ["Against 9 binding energies of H, O and small molecules on Ru, Rh and Ir, derived from measurements, the mean absolute error was 0.33 eV (29% of the mean size) in rev-vdW-DF2, 0.49 (43%) in r²SCAN+rVV10, 0.33 (29%) in optB88-vdW and 0.29 (25%) in RPBE. In rev-vdW-DF2, all of them were too strong. RPBE's error is mostly that of NH₃ and two alkanes, which it binds too weakly or not at all. In rev-vdW-DF2, 7 differences between them of over 0.2 eV (0.61 on average) were 25% off, and 100% had the right sign. So rev-vdW-DF2 missed our pass mark (0.2 eV and 25%, with differences under 50% off and 85% right in sign). Trends between faces are barely tested. No measured case had a halogen, a precursor or a large ligand, or was on Mo or a compound.", "Against the 7 densest layers seen in vacuum on Ru and Rh, the mean absolute error was 0.10 of a layer (17% of the mean size) in rev-vdW-DF2, 0.14 (23%) in r²SCAN+rVV10, 0.10 (17%) in optB88-vdW and 0.08 (14%) in RPBE. Ours end where one more molecule binds by under 30 kT, partly at assumed temperatures, and Cl's and Br's were 56% and 31% too dense in rev-vdW-DF2, though slow sticking may limit the measured ones. Against 2 measured falls of binding with coverage on Ru, the mean absolute error was 0.18 eV (41% of the mean size) in rev-vdW-DF2, 0.15 (34%) in r²SCAN+rVV10, 0.18 (40%) in optB88-vdW and 0.07 (16%) in RPBE. So rev-vdW-DF2 met our pass mark (20% in the layers, and 0.2 eV and 50% in the falls). No measured case was of a large ligand, or on Mo or a compound.", "For 42 random fragments and faces, a search twice as long from another seed differed by 0.010 eV a copy on average over 216 counts (4% of their mean change with coverage), and 0.24 at worst, where no atom of the slab had moved by over 0.8 Å. Where one had, it was 0.037 eV a copy on average over 69 counts (11% of their mean change with coverage), and 0.23 at worst.", "In 54 random cases with no spin in the narrower cells, VASP's r²SCAN+rVV10 gave the changes in a copy's mean energy with coverage within 0.011 eV of this program's on average (2.4% of their mean size), and 0.05 eV at worst."], "search": "At each count the learned potential PET-MAD began 48 to 128 relaxations, of ordered and random arrangements and of changes to the lowest. Another learned potential also ranked the lowest, with short anneals. DFT relaxed up to 4 of each count, and a lower one may exist.", "reaction": "3 CH4(g) → CH2CHCH2* + 3.5 H2(g)", "how_to_read": "A further copy's energy is the mean for those added since the row before. Structures have z from the clean slab's highest atom, and leave out H. Distances between copies leave out H.", "clean_face_in_rev-vdW-DF2": {"sides_Å": [[13.22, 0.0], [-5.57, 11.98]], "repeats_of_its_smallest_cell": 4, "work_function_eV": 4.84, "highest_atoms_Å": "Si 11.71 0.80 -1.38; Si 7.02 3.80 -1.38; Si -2.37 9.79 -1.38; Si 2.32 6.80 -1.38; Si 4.75 9.46 -1.38; Si 5.62 0.48 -1.38; Si 9.45 6.47 -1.38; Si 0.93 3.47 -1.38; Rh 2.45 9.17 -0.78; Rh 3.32 0.18 -0.78; Rh 7.15 6.17 -0.78; Rh -1.38 3.18 -0.78; Rh 7.72 1.59 -0.78; Rh 3.02 4.59 -0.78; Rh 6.85 10.58 -0.78; Rh -1.67 7.58 -0.78; Rh 4.15 11.64 -0.54; Rh 5.02 2.65 -0.54; Rh 8.85 8.64 -0.54; Rh 0.33 5.65 -0.54; Rh 4.55 7.17 -0.54; Rh -0.15 10.17 -0.54; Rh 9.24 4.18 -0.54; Rh 0.72 1.18 -0.54; Si 9.94 1.96 0.00; Si 5.25 4.96 0.00; Si -4.14 10.95 0.00; Si 0.55 7.96 0.00; Si 1.85 11.34 0.00; Si 2.72 2.35 0.00; Si 6.54 8.35 0.00; Si -1.97 5.35 0.00"}, "layers": [{"copies": 1, "per_nm²": 0.6, "each_further_copy_eV": {"rev-vdW-DF2": 2.16, "r²SCAN+rVV10": 2.38, "optB88-vdW": 2.11, "RPBE": 3.05, "range": "0.94 eV, 39% of their mean size (0.27 eV without RPBE)", "signs": "agree"}, "in_rev-vdW-DF2": {"copies_by_their_bonds": {"C to 1 Si (×2)": 1}, "bonds_to_the_slab_Å": {"C–Si": "2.07"}, "mean_bader_charge_e": -0.64, "work_function_eV": 4.41, "largest_move_of_a_slab_atom_Å": 0.23, "structure_Å": "C 5.44 5.49 2.21; C 5.22 6.90 2.27; C 6.22 7.91 2.21"}}, {"copies": 3, "per_nm²": 1.9, "each_further_copy_eV": {"rev-vdW-DF2": 2.23, "r²SCAN+rVV10": 2.47, "optB88-vdW": 2.21, "RPBE": 3.37, "range": "1.16 eV, 45% of their mean size (0.26 eV without RPBE)", "signs": "agree"}, "mean_of_all_copies_eV": {"rev-vdW-DF2": 2.2, "r²SCAN+rVV10": 2.44, "optB88-vdW": 2.18, "RPBE": 3.27}, "in_rev-vdW-DF2": {"copies_by_their_bonds": {"C to 1 Rh; C to 1 Si (×2)": 2, "C to 1 Rh (×2); C to 1 Si": 1}, "bonds_to_the_slab_Å": {"C–Rh": "2.32 to 2.45", "C–Si": "1.93 to 1.95"}, "to_the_nearest_other_copy_Å": "3.82 to 4.15", "mean_bader_charge_e": -0.96, "work_function_eV": 4.19, "largest_move_of_a_slab_atom_Å": 0.25, "structure_Å": "C -1.28 5.48 1.99; C 0.16 5.82 1.67; C 0.65 7.20 1.96; C 0.08 0.79 1.91; C 0.67 2.03 1.78; C 2.10 2.34 2.05; C 5.04 5.68 1.99; C 4.78 7.12 1.68; C 5.83 8.13 1.97"}}, {"copies": 4, "per_nm²": 2.5, "each_further_copy_eV": {"rev-vdW-DF2": 2.34, "r²SCAN+rVV10": 2.57, "optB88-vdW": 2.29, "RPBE": 3.41, "range": "1.12 eV, 42% of their mean size (0.28 eV without RPBE)", "signs": "agree"}, "mean_of_all_copies_eV": {"rev-vdW-DF2": 2.24, "r²SCAN+rVV10": 2.47, "optB88-vdW": 2.21, "RPBE": 3.3}, "in_rev-vdW-DF2": {"copies_by_their_bonds": {"C to 1 Rh; C to 1 Si (×2)": 3, "C to 1 Rh (×2); C to 1 Si": 1}, "bonds_to_the_slab_Å": {"C–Rh": "2.27 to 2.46", "C–Si": "1.91 to 1.94"}, "to_the_nearest_other_copy_Å": "3.84 to 4.29", "mean_bader_charge_e": -1.05, "work_function_eV": 4.08, "largest_move_of_a_slab_atom_Å": 0.24, "structure_Å": "C 3.92 6.77 1.92; C 4.50 8.02 1.79; C 5.94 8.32 2.05; C 1.25 -0.33 1.98; C 0.96 1.12 1.66; C 1.99 2.15 1.96; C 8.10 -0.50 1.99; C 9.54 -0.17 1.67; C 10.03 1.21 1.97; C -2.16 6.12 1.90; C -1.67 7.50 1.51; C -0.23 7.84 1.93"}}, {"copies": 6, "per_nm²": 3.8, "each_further_copy_eV": {"rev-vdW-DF2": 2.59, "r²SCAN+rVV10": 2.89, "optB88-vdW": 2.43, "RPBE": 3.79, "range": "1.36 eV, 46% of their mean size (0.46 eV without RPBE)", "signs": "agree"}, "mean_of_all_copies_eV": {"rev-vdW-DF2": 2.36, "r²SCAN+rVV10": 2.61, "optB88-vdW": 2.28, "RPBE": 3.47}, "in_rev-vdW-DF2": {"copies_by_their_bonds": {"C to 1 Rh (×2); C to 1 Si": 3, "C to 1 Si": 2, "C to 1 Rh; C to 1 Si (×2)": 1}, "bonds_to_the_slab_Å": {"C–Rh": "2.29 to 2.50", "C–Si": "1.93 to 1.95"}, "to_the_nearest_other_copy_Å": "3.38 to 3.79", "mean_bader_charge_e": -0.72, "work_function_eV": 4.11, "largest_move_of_a_slab_atom_Å": 0.25, "structure_Å": "C -1.59 9.67 2.51; C -2.44 10.71 2.46; C -3.88 10.65 2.13; C 0.44 4.85 1.80; C 1.28 5.94 1.67; C 0.89 7.35 2.02; C 2.63 11.36 1.98; C 4.05 11.71 1.64; C 4.54 13.08 1.97; C 6.30 8.37 2.12; C 5.02 7.74 2.51; C 4.88 6.52 3.07; C 8.07 4.66 1.62; C 9.42 4.53 1.91; C 10.37 5.67 1.96; C 5.45 1.68 1.77; C 4.52 2.65 2.07; C 3.04 2.45 2.13"}}, {"copies": 7, "per_nm²": 4.4, "each_further_copy_eV": {"rev-vdW-DF2": 2.67, "r²SCAN+rVV10": 2.98, "optB88-vdW": 2.46, "RPBE": 3.37, "range": "0.91 eV, 32% of their mean size (0.52 eV without RPBE)", "signs": "agree"}, "mean_of_all_copies_eV": {"rev-vdW-DF2": 2.4, "r²SCAN+rVV10": 2.66, "optB88-vdW": 2.31, "RPBE": 3.45}, "in_rev-vdW-DF2": {"copies_by_their_bonds": {"C to 1 Si": 4, "C to 1 Rh (×2); C to 1 Si": 2, "C to 1 Rh; C to 1 Si (×2)": 1}, "bonds_to_the_slab_Å": {"C–Rh": "2.21 to 2.40", "C–Si": "1.92 to 1.94"}, "to_the_nearest_other_copy_Å": "3.31 to 3.81", "mean_bader_charge_e": -0.71, "work_function_eV": 4.34, "largest_move_of_a_slab_atom_Å": 0.27, "structure_Å": "C 5.27 4.18 1.96; C 4.78 2.82 1.65; C 3.37 2.45 1.98; C 6.12 8.72 2.08; C 4.81 8.17 2.53; C 4.63 7.26 3.49; C 8.02 6.10 1.39; C 8.94 4.98 1.48; C 10.35 5.26 1.93; C 1.79 11.13 2.18; C 1.25 12.29 2.95; C 0.18 12.24 3.75; C -2.94 8.85 3.36; C -2.82 9.91 2.55; C -3.92 10.82 2.14; C 10.25 1.59 2.15; C 11.67 1.23 2.42; C 12.52 1.92 3.20; C 0.47 4.92 1.86; C 1.28 6.03 1.73; C 0.87 7.43 2.04"}}, {"copies": 8, "per_nm²": 5.1, "each_further_copy_eV": {"rev-vdW-DF2": 3.28, "r²SCAN+rVV10": 3.62, "optB88-vdW": 2.76, "RPBE": 3.78, "range": "1.02 eV, 30% of their mean size (0.86 eV without RPBE)", "signs": "agree"}, "mean_of_all_copies_eV": {"rev-vdW-DF2": 2.51, "r²SCAN+rVV10": 2.78, "optB88-vdW": 2.36, "RPBE": 3.49}, "in_rev-vdW-DF2": {"copies_by_their_bonds": {"C to 1 Si": 8}, "bonds_to_the_slab_Å": {"C–Si": "1.93 to 1.94"}, "to_the_nearest_other_copy_Å": "3.37 to 3.52", "mean_bader_charge_e": -0.62, "work_function_eV": 4.57, "largest_move_of_a_slab_atom_Å": 0.28, "structure_Å": "C 6.23 8.44 2.14; C 5.69 9.75 2.62; C 6.17 10.44 3.65; C -1.94 5.56 2.19; C -2.55 6.83 2.66; C -3.51 6.94 3.60; C 10.32 1.51 2.13; C 11.73 1.71 2.55; C 12.12 2.44 3.61; C 2.60 4.51 3.56; C 2.01 3.78 2.60; C 2.48 2.44 2.14; C 0.91 7.64 2.12; C 2.29 7.93 2.59; C 2.59 8.60 3.71; C 1.52 11.41 2.15; C 0.86 12.65 2.63; C 1.29 13.38 3.67; C -2.05 11.27 3.69; C -2.50 10.62 2.61; C -3.92 10.65 2.13; C 8.11 4.05 1.92; C 7.17 5.02 2.02; C 5.72 4.77 2.04"}}, {"copies": 10, "per_nm²": 6.3, "each_further_copy_eV": {"rev-vdW-DF2": 3.62, "r²SCAN+rVV10": 3.94, "optB88-vdW": 3.65, "RPBE": 5.23, "range": "1.61 eV, 39% of their mean size (0.32 eV without RPBE)", "signs": "agree"}, "mean_of_all_copies_eV": {"rev-vdW-DF2": 2.73, "r²SCAN+rVV10": 3.02, "optB88-vdW": 2.62, "RPBE": 3.84}, "in_rev-vdW-DF2": {"copies_by_their_bonds": {"C to 1 Si": 8, "C to 1 Rh (×3)": 2}, "bonds_to_the_slab_Å": {"C–Rh": "2.16 to 2.29", "C–Si": "1.94"}, "to_the_nearest_other_copy_Å": "3.05 to 3.36", "mean_bader_charge_e": -0.53, "work_function_eV": 4.36, "largest_move_of_a_slab_atom_Å": 0.32, "structure_Å": "C 6.71 7.94 2.18; C 5.59 8.15 3.13; C 5.65 8.89 4.24; C 9.81 2.31 2.22; C 11.05 2.20 3.04; C 11.13 1.59 4.23; C 6.53 -0.33 2.04; C 6.62 0.97 2.74; C 6.92 1.13 4.04; C 0.42 8.30 2.22; C 1.66 8.19 3.04; C 1.74 7.59 4.23; C -1.93 10.89 3.73; C -2.47 10.40 2.60; C -3.85 10.70 2.12; C 1.83 2.90 4.24; C 1.77 2.15 3.13; C 2.89 1.94 2.18; C -2.86 5.66 2.04; C -2.77 6.97 2.74; C -2.48 7.12 4.03; C 2.61 5.13 1.39; C 1.18 5.33 1.63; C 0.19 4.35 1.57; C 7.46 4.90 3.73; C 6.92 4.41 2.60; C 5.54 4.70 2.12; C 6.43 11.12 1.39; C 5.01 11.33 1.63; C 4.02 10.34 1.57"}}, {"copies": 11, "per_nm²": 6.9, "each_further_copy_eV": {"rev-vdW-DF2": 5.42, "r²SCAN+rVV10": 5.78, "optB88-vdW": 5.46, "RPBE": 7.47, "range": "2.05 eV, 34% of their mean size (0.36 eV without RPBE)", "signs": "agree"}, "mean_of_all_copies_eV": {"rev-vdW-DF2": 2.98, "r²SCAN+rVV10": 3.27, "optB88-vdW": 2.88, "RPBE": 4.17}, "in_rev-vdW-DF2": {"copies_by_their_bonds": {"C to 1 Si": 8, "C to 1 Rh (×3)": 2, "C to 1 Rh; H to 1 Rh": 1}, "bonds_to_the_slab_Å": {"C–Rh": "2.16 to 2.29", "C–Si": "1.93 to 1.95", "H–Rh": "1.92"}, "to_the_nearest_other_copy_Å": "2.88 to 3.22", "mean_bader_charge_e": -0.5, "work_function_eV": 4.24, "largest_move_of_a_slab_atom_Å": 0.37, "structure_Å": "C 1.34 11.09 2.22; C 2.01 11.69 3.41; C 2.54 10.99 4.42; C 1.35 2.81 4.22; C 1.39 2.01 3.15; C 2.54 1.91 2.22; C 6.24 2.40 1.32; C 5.48 1.76 2.39; C 5.50 2.08 3.70; C -2.52 5.59 2.09; C -3.21 6.84 2.52; C -2.99 7.46 3.68; C 2.01 4.83 1.30; C 0.55 4.76 1.42; C -0.26 3.56 1.36; C 7.40 5.11 3.10; C 6.07 5.17 3.25; C 5.02 5.10 2.20; C 6.68 8.13 2.16; C 5.63 8.38 3.19; C 5.81 9.09 4.30; C -1.86 10.92 3.69; C -2.34 10.45 2.54; C -3.75 10.60 2.09; C 0.36 7.87 2.19; C 1.60 7.64 2.99; C 1.69 6.87 4.07; C 10.59 2.98 4.40; C 10.61 2.20 3.31; C 9.58 2.21 2.23; C 6.49 11.21 1.34; C 5.05 11.27 1.62; C 4.18 10.19 1.48"}}, {"copies": 12, "per_nm²": 7.6, "each_further_copy_eV": {"rev-vdW-DF2": 4.23, "r²SCAN+rVV10": 4.59, "optB88-vdW": 4.09, "RPBE": 5.53, "range": "1.44 eV, 31% of their mean size (0.50 eV without RPBE)", "signs": "agree"}, "mean_of_all_copies_eV": {"rev-vdW-DF2": 3.08, "r²SCAN+rVV10": 3.38, "optB88-vdW": 2.98, "RPBE": 4.28}, "in_rev-vdW-DF2": {"copies_by_their_bonds": {"C to 1 Si": 8, "C to 1 Rh": 2, "C to 1 Rh (×3)": 1, "C to 1 Rh (×2); C to 2 Rh": 1}, "bonds_to_the_slab_Å": {"C–Rh": "2.13 to 2.45", "C–Si": "1.92 to 1.97"}, "to_the_nearest_other_copy_Å": "2.91 to 3.23", "mean_bader_charge_e": -0.47, "work_function_eV": 4.27, "largest_move_of_a_slab_atom_Å": 0.38, "structure_Å": "C 7.06 7.80 2.17; C 7.16 8.58 3.44; C 8.06 8.30 4.40; C -2.81 5.87 2.06; C -2.05 5.69 3.33; C -2.42 4.93 4.37; C 3.55 7.94 1.45; C 4.08 7.85 2.81; C 3.71 7.04 3.83; C 10.24 2.47 2.16; C 10.12 1.63 3.38; C 11.12 1.27 4.20; C 2.37 3.23 4.41; C 1.90 2.56 3.35; C 2.75 2.03 2.25; C 2.55 4.98 1.43; C 1.14 5.28 1.66; C 0.13 4.31 1.55; C 1.71 10.77 2.12; C 2.65 11.06 3.23; C 2.27 11.20 4.51; C -0.23 8.37 2.11; C 0.52 8.24 3.40; C -0.06 8.16 4.60; C 5.57 10.89 1.34; C 6.91 11.29 1.60; C 7.47 12.62 1.55; C -2.97 11.13 4.26; C -2.56 10.90 3.00; C -3.31 10.14 1.97; C 6.94 4.84 4.18; C 6.82 4.80 2.85; C 5.50 4.66 2.16; C 7.25 1.83 1.49; C 5.99 1.40 2.18; C 5.85 1.50 3.51"}}, {"copies": 13, "per_nm²": 8.2, "each_further_copy_eV": {"rev-vdW-DF2": 9.05, "r²SCAN+rVV10": 9.54, "optB88-vdW": 9.28, "RPBE": 11.24, "range": "2.19 eV, 22% of their mean size (0.49 eV without RPBE)", "signs": "agree"}, "mean_of_all_copies_eV": {"rev-vdW-DF2": 3.54, "r²SCAN+rVV10": 3.85, "optB88-vdW": 3.46, "RPBE": 4.82}, "in_rev-vdW-DF2": {"copies_by_their_bonds": {"C to 1 Si": 8, "C to 1 Rh (×3)": 2, "C to 1 Rh; H to 1 Rh": 1, "no bond to the slab": 1, "C to 1 Rh; C to 1 Rh and 1 Si (×2)": 1}, "bonds_to_the_slab_Å": {"C–Rh": "2.12 to 2.31", "C–Si": "1.94 to 2.23", "H–Rh": "1.94"}, "to_the_nearest_other_copy_Å": "2.54 to 3.17", "mean_bader_charge_e": -0.48, "work_function_eV": 4.19, "largest_move_of_a_slab_atom_Å": 0.5, "structure_Å": "C 6.52 7.90 2.17; C 6.44 8.76 3.41; C 7.06 8.48 4.56; C 10.05 5.64 2.01; C 10.48 6.29 3.28; C 10.75 5.65 4.43; C 3.26 7.80 1.28; C 3.62 7.92 2.69; C 3.24 7.16 3.74; C 9.66 2.07 2.14; C 10.74 2.21 3.15; C 10.92 1.41 4.21; C 1.80 3.51 4.42; C 1.50 2.69 3.41; C 2.49 2.16 2.42; C 2.43 4.92 1.44; C 1.04 5.31 1.66; C -0.07 4.46 1.62; C 2.43 10.69 2.24; C 2.23 11.49 3.50; C 2.20 10.94 4.73; C -0.45 8.06 2.18; C 0.08 8.53 3.50; C 0.33 7.73 4.54; C 5.23 11.23 1.29; C 6.66 11.37 1.39; C 7.38 12.62 1.49; C -4.28 10.95 4.25; C -3.63 10.14 3.40; C -4.14 9.60 2.10; C 7.42 4.67 3.84; C 6.34 5.31 3.40; C 5.28 4.99 2.38; C 6.28 2.34 1.83; C 5.73 1.80 3.08; C 5.36 2.34 4.27; C -2.38 11.26 1.34; C -1.22 12.03 1.18; C 0.01 11.25 1.21"}}], "denser_layers": "The search stopped once further copies bound over 3.5 eV more weakly than a lone one on PET-MAD. Beyond 12 in the cell further copies bind over 3.5 eV more weakly than a lone one in rev-vdW-DF2, so those rows are forced packings. A real layer may saturate well before that.", "unevenness": "In rev-vdW-DF2 these counts lie above patches of a thinner and a denser layer: 11 (0.59 eV a cell). Either the copies gather into islands, or the cell or the search missed a lower arrangement.", "run_times": ["a search for a fragment's layers with the learned potential PET-MAD (208 atoms): 9,397 s on 16 vCPUs (AMD EPYC).", "anneals by molecular dynamics, and relaxations with a learned potential, and not DFT, 10 runs (104 to 200 atoms): 36 to 127 s each on one shared H100.", "relaxations with a learned potential, and not DFT, 10 runs (104 to 200 atoms): 1 to 3 s each on one shared H100.", "rev-vdW-DF2 relaxation of a slab in our DFT code, 42 runs (96 to 200 atoms): 34 to 674 s each on 16 vCPUs (AMD EPYC).", "rev-vdW-DF2 single point on a slab in our DFT code, with a search for lower electronic states, 12 runs (96 to 200 atoms): 30 to 576 s each on 16 vCPUs (AMD EPYC, Intel Xeon).", "r²SCAN+rVV10 single point on a slab in our DFT code, with a search for lower electronic states, 11 runs (96 to 200 atoms): 138 to 297 s each on 16 vCPUs (AMD EPYC).", "optB88-vdW single point on a slab in our DFT code, with a search for lower electronic states, 11 runs (96 to 200 atoms): 26 to 93 s each on 16 vCPUs (AMD EPYC).", "RPBE single point on a slab in our DFT code, with a search for lower electronic states, 11 runs (96 to 200 atoms): 19 to 61 s each on 16 vCPUs (AMD EPYC)."]}